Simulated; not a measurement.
{"series": "A molecule breaks one of a surface atom's bonds (the etchant: CH₃F; the proton's relay: none; the surface: amorphous Si₃N₄ with 4.3 F and 4.3 NH per nm²; the site: 1; the atom's end groups at first: F; the kind of bond: one to the solid; the earlier steps' gas: HF)", "what_changes": "the number of earlier steps on that atom", "about": "These values are gathered from the members' own records, and the series may have further members that aren't given here. A pair of members is compared in the methods that have both. The methods disagree on it if two put it in opposite orders, each by more than any stated margin, and it's otherwise too close to tell if one is within that margin. Signs are counted likewise. A percentage is null where the mean size is within the margin. Agreement between methods doesn't show that they're right.", "quantities": [{"quantity": "the barrier from the lowest earlier minimum on the surface to the saddle, in eV", "methods_and_checks": ["Plane-wave PAW DFT on slabs in VASP 6.6.1, with no zero-point terms. A learned potential proposed the structures, r²SCAN+rVV10 converged them, and any other method is a single point on those. Where 17 saddles from the same search were set against experiments, mostly for small molecules on silicon and metals, r²SCAN+rVV10's energy from the gas was off by 0.38 eV on average (70% of their mean size), and too low in 16. Against seven measured activation energies of eliminations from silanes, halodisilanes and germanes in the gas, r²SCAN+rVV10 with zero-point terms was off by 0.18 eV on average (8%), and missed our mark on the changes between like reactions (0.28 eV off, or about 100% of their mean size). On those molecules ωB97M-V (7%) and CCSD(T) (5%) met our marks. The highest step of one atom's removal didn't predict the measured activation energies of eight whole etches of Si and SiO₂, and missed our mark. Three of those, all by halogens or their atoms, had a stage for which no path to a stable product was found, and the other five were off by 0.8 eV on average (about 80%). These checks, and any counts of repeated searches, are from calculations in our DFT code, another code. The quickest 26 of 28 steps that were searched afresh in both codes had the same sort of outcome, though in one a search found only a part of the path. Their r²SCAN+rVV10 barriers and other energies differed by a mean 0.018 eV (under 2%), and by at most 0.05 eV but for two reaction energies (0.13 and 0.28 eV), whose searches probably found different products. The other 2 weren't compared. RPBE has no dispersion term, so can put a state that dispersion binds, as it does a large adsorbed molecule, far too high. The methods' agreement is therefore also counted without it."], "members": [{"member": "0, (*N)₃SiF, bond to *N (a back bond)", "note": "Its own record lists a doubt.", "r²SCAN+rVV10": 2.25, "HSE06-D3(BJ)": 2.52, "rev-vdW-DF2": 2.25, "RPBE": 2.44}, {"member": "1, (*N)₂SiF₂, bond to *N (a back bond)", "note": "Its own record lists a doubt.", "r²SCAN+rVV10": 2.73, "HSE06-D3(BJ)": 3.06, "rev-vdW-DF2": 2.61, "RPBE": 2.91}, {"member": "2, (*N)SiF₃, bond to *N (a back bond)", "note": "Its own record lists a doubt.", "r²SCAN+rVV10": 2.67, "HSE06-D3(BJ)": 2.97, "rev-vdW-DF2": 2.58, "RPBE": 2.96}], "agreement": {"margin": 0.03, "all methods but RPBE": {"on_each_member's_sign": {"agree": 3, "disagree": 0}, "on_each_pair's_order": {"agree": 2, "disagree": 0, "too_close_to_tell": 1}}, "all methods": {"on_each_member's_sign": {"agree": 3, "disagree": 0}, "on_each_pair's_order": {"agree": 2, "disagree": 1}}, "HSE06-D3(BJ) against r²SCAN+rVV10": {"on_each_member's_sign": {"agree": 3, "disagree": 0}, "on_each_pair's_order": {"agree": 3, "disagree": 0}, "mean_difference": 0.3, "mean_absolute_difference_as_percent_of_the_mean_size": 11.8, "mean_absolute_difference_in_changes_between_members_as_percent_of_their_mean_size": 12.5}, "rev-vdW-DF2 against r²SCAN+rVV10": {"on_each_member's_sign": {"agree": 3, "disagree": 0}, "on_each_pair's_order": {"agree": 2, "disagree": 0, "too_close_to_tell": 1}, "mean_difference": -0.07, "mean_absolute_difference_as_percent_of_the_mean_size": 2.7, "mean_absolute_difference_in_changes_between_members_as_percent_of_their_mean_size": 25.0}, "RPBE against r²SCAN+rVV10": {"on_each_member's_sign": {"agree": 3, "disagree": 0}, "on_each_pair's_order": {"agree": 2, "disagree": 1}, "mean_difference": 0.22, "mean_absolute_difference_as_percent_of_the_mean_size": 8.6, "mean_absolute_difference_in_changes_between_members_as_percent_of_their_mean_size": 22.9}}}, {"quantity": "the largest rise on the whole way from the reactants to the products, any desorption included, in eV", "methods_and_checks": ["Plane-wave PAW DFT on slabs in VASP 6.6.1, with no zero-point terms. A learned potential proposed the structures, r²SCAN+rVV10 converged them, and any other method is a single point on those. Where 17 saddles from the same search were set against experiments, mostly for small molecules on silicon and metals, r²SCAN+rVV10's energy from the gas was off by 0.38 eV on average (70% of their mean size), and too low in 16. Against seven measured activation energies of eliminations from silanes, halodisilanes and germanes in the gas, r²SCAN+rVV10 with zero-point terms was off by 0.18 eV on average (8%), and missed our mark on the changes between like reactions (0.28 eV off, or about 100% of their mean size). On those molecules ωB97M-V (7%) and CCSD(T) (5%) met our marks. The highest step of one atom's removal didn't predict the measured activation energies of eight whole etches of Si and SiO₂, and missed our mark. Three of those, all by halogens or their atoms, had a stage for which no path to a stable product was found, and the other five were off by 0.8 eV on average (about 80%). These checks, and any counts of repeated searches, are from calculations in our DFT code, another code. The quickest 26 of 28 steps that were searched afresh in both codes had the same sort of outcome, though in one a search found only a part of the path. Their r²SCAN+rVV10 barriers and other energies differed by a mean 0.018 eV (under 2%), and by at most 0.05 eV but for two reaction energies (0.13 and 0.28 eV), whose searches probably found different products. The other 2 weren't compared. RPBE has no dispersion term, so can put a state that dispersion binds, as it does a large adsorbed molecule, far too high. The methods' agreement is therefore also counted without it."], "members": [{"member": "0, (*N)₃SiF, bond to *N (a back bond)", "note": "Its own record lists a doubt.", "r²SCAN+rVV10": 2.25, "HSE06-D3(BJ)": 2.52, "rev-vdW-DF2": 2.25, "RPBE": 2.44}, {"member": "1, (*N)₂SiF₂, bond to *N (a back bond)", "note": "Its own record lists a doubt.", "r²SCAN+rVV10": 2.73, "HSE06-D3(BJ)": 3.06, "rev-vdW-DF2": 2.61, "RPBE": 2.96}, {"member": "2, (*N)SiF₃, bond to *N (a back bond)", "note": "Its own record lists a doubt.", "r²SCAN+rVV10": 2.67, "HSE06-D3(BJ)": 2.97, "rev-vdW-DF2": 2.58, "RPBE": 2.96}], "agreement": {"margin": 0.03, "all methods but RPBE": {"on_each_member's_sign": {"agree": 3, "disagree": 0}, "on_each_pair's_order": {"agree": 2, "disagree": 0, "too_close_to_tell": 1}}, "all methods": {"on_each_member's_sign": {"agree": 3, "disagree": 0}, "on_each_pair's_order": {"agree": 2, "disagree": 0, "too_close_to_tell": 1}}, "HSE06-D3(BJ) against r²SCAN+rVV10": {"on_each_member's_sign": {"agree": 3, "disagree": 0}, "on_each_pair's_order": {"agree": 3, "disagree": 0}, "mean_difference": 0.3, "mean_absolute_difference_as_percent_of_the_mean_size": 11.8, "mean_absolute_difference_in_changes_between_members_as_percent_of_their_mean_size": 12.5}, "rev-vdW-DF2 against r²SCAN+rVV10": {"on_each_member's_sign": {"agree": 3, "disagree": 0}, "on_each_pair's_order": {"agree": 2, "disagree": 0, "too_close_to_tell": 1}, "mean_difference": -0.07, "mean_absolute_difference_as_percent_of_the_mean_size": 2.7, "mean_absolute_difference_in_changes_between_members_as_percent_of_their_mean_size": 25.0}, "RPBE against r²SCAN+rVV10": {"on_each_member's_sign": {"agree": 3, "disagree": 0}, "on_each_pair's_order": {"agree": 2, "disagree": 0, "too_close_to_tell": 1}, "mean_difference": 0.237, "mean_absolute_difference_as_percent_of_the_mean_size": 9.3, "mean_absolute_difference_in_changes_between_members_as_percent_of_their_mean_size": 20.8}}}, {"quantity": "the saddle's energy from the gas, in eV", "methods_and_checks": ["Plane-wave PAW DFT on slabs in VASP 6.6.1, with no zero-point terms. A learned potential proposed the structures, r²SCAN+rVV10 converged them, and any other method is a single point on those. Where 17 saddles from the same search were set against experiments, mostly for small molecules on silicon and metals, r²SCAN+rVV10's energy from the gas was off by 0.38 eV on average (70% of their mean size), and too low in 16. Against seven measured activation energies of eliminations from silanes, halodisilanes and germanes in the gas, r²SCAN+rVV10 with zero-point terms was off by 0.18 eV on average (8%), and missed our mark on the changes between like reactions (0.28 eV off, or about 100% of their mean size). On those molecules ωB97M-V (7%) and CCSD(T) (5%) met our marks. The highest step of one atom's removal didn't predict the measured activation energies of eight whole etches of Si and SiO₂, and missed our mark. Three of those, all by halogens or their atoms, had a stage for which no path to a stable product was found, and the other five were off by 0.8 eV on average (about 80%). These checks, and any counts of repeated searches, are from calculations in our DFT code, another code. The quickest 26 of 28 steps that were searched afresh in both codes had the same sort of outcome, though in one a search found only a part of the path. Their r²SCAN+rVV10 barriers and other energies differed by a mean 0.018 eV (under 2%), and by at most 0.05 eV but for two reaction energies (0.13 and 0.28 eV), whose searches probably found different products. The other 2 weren't compared. RPBE has no dispersion term, so can put a state that dispersion binds, as it does a large adsorbed molecule, far too high. The methods' agreement is therefore also counted without it."], "members": [{"member": "0, (*N)₃SiF, bond to *N (a back bond)", "note": "Its own record lists a doubt.", "r²SCAN+rVV10": 1.85, "HSE06-D3(BJ)": 2.13, "rev-vdW-DF2": 1.88, "RPBE": 2.42}, {"member": "1, (*N)₂SiF₂, bond to *N (a back bond)", "note": "Its own record lists a doubt.", "r²SCAN+rVV10": 2.34, "HSE06-D3(BJ)": 2.7, "rev-vdW-DF2": 2.25, "RPBE": 2.96}, {"member": "2, (*N)SiF₃, bond to *N (a back bond)", "note": "Its own record lists a doubt.", "r²SCAN+rVV10": 2.23, "HSE06-D3(BJ)": 2.59, "rev-vdW-DF2": 2.17, "RPBE": 2.97}], "agreement": {"margin": 0.03, "all methods but RPBE": {"on_each_member's_sign": {"agree": 3, "disagree": 0}, "on_each_pair's_order": {"agree": 3, "disagree": 0}}, "all methods": {"on_each_member's_sign": {"agree": 3, "disagree": 0}, "on_each_pair's_order": {"agree": 2, "disagree": 0, "too_close_to_tell": 1}}, "HSE06-D3(BJ) against r²SCAN+rVV10": {"on_each_member's_sign": {"agree": 3, "disagree": 0}, "on_each_pair's_order": {"agree": 3, "disagree": 0}, "mean_difference": 0.333, "mean_absolute_difference_as_percent_of_the_mean_size": 15.6, "mean_absolute_difference_in_changes_between_members_as_percent_of_their_mean_size": 16.3}, "rev-vdW-DF2 against r²SCAN+rVV10": {"on_each_member's_sign": {"agree": 3, "disagree": 0}, "on_each_pair's_order": {"agree": 3, "disagree": 0}, "mean_difference": -0.04, "mean_absolute_difference_as_percent_of_the_mean_size": 2.8, "mean_absolute_difference_in_changes_between_members_as_percent_of_their_mean_size": 24.5}, "RPBE against r²SCAN+rVV10": {"on_each_member's_sign": {"agree": 3, "disagree": 0}, "on_each_pair's_order": {"agree": 2, "disagree": 0, "too_close_to_tell": 1}, "mean_difference": 0.643, "mean_absolute_difference_as_percent_of_the_mean_size": 30.1, "mean_absolute_difference_in_changes_between_members_as_percent_of_their_mean_size": 34.7}}}, {"quantity": "the adsorption energy, in eV", "methods_and_checks": ["Plane-wave PAW DFT on slabs in VASP 6.6.1, with no zero-point terms. A learned potential proposed the structures, r²SCAN+rVV10 converged them, and any other method is a single point on those. Where 17 saddles from the same search were set against experiments, mostly for small molecules on silicon and metals, r²SCAN+rVV10's energy from the gas was off by 0.38 eV on average (70% of their mean size), and too low in 16. Against seven measured activation energies of eliminations from silanes, halodisilanes and germanes in the gas, r²SCAN+rVV10 with zero-point terms was off by 0.18 eV on average (8%), and missed our mark on the changes between like reactions (0.28 eV off, or about 100% of their mean size). On those molecules ωB97M-V (7%) and CCSD(T) (5%) met our marks. The highest step of one atom's removal didn't predict the measured activation energies of eight whole etches of Si and SiO₂, and missed our mark. Three of those, all by halogens or their atoms, had a stage for which no path to a stable product was found, and the other five were off by 0.8 eV on average (about 80%). These checks, and any counts of repeated searches, are from calculations in our DFT code, another code. The quickest 26 of 28 steps that were searched afresh in both codes had the same sort of outcome, though in one a search found only a part of the path. Their r²SCAN+rVV10 barriers and other energies differed by a mean 0.018 eV (under 2%), and by at most 0.05 eV but for two reaction energies (0.13 and 0.28 eV), whose searches probably found different products. The other 2 weren't compared. RPBE has no dispersion term, so can put a state that dispersion binds, as it does a large adsorbed molecule, far too high. The methods' agreement is therefore also counted without it."], "members": [{"member": "0, (*N)₃SiF, bond to *N (a back bond)", "note": "Its own record lists a doubt.", "r²SCAN+rVV10": -0.4, "HSE06-D3(BJ)": -0.39, "rev-vdW-DF2": -0.37, "RPBE": -0.02}, {"member": "1, (*N)₂SiF₂, bond to *N (a back bond)", "note": "Its own record lists a doubt.", "r²SCAN+rVV10": -0.39, "HSE06-D3(BJ)": -0.36, "rev-vdW-DF2": -0.36, "RPBE": 0.05}, {"member": "2, (*N)SiF₃, bond to *N (a back bond)", "note": "Its own record lists a doubt.", "r²SCAN+rVV10": -0.44, "HSE06-D3(BJ)": -0.38, "rev-vdW-DF2": -0.41, "RPBE": 0.01}], "agreement": {"margin": 0.03, "all methods but RPBE": {"on_each_member's_sign": {"agree": 3, "disagree": 0}, "on_each_pair's_order": {"agree": 0, "disagree": 0, "too_close_to_tell": 3}}, "all methods": {"on_each_member's_sign": {"agree": 0, "disagree": 1, "too_close_to_tell": 2}, "on_each_pair's_order": {"agree": 0, "disagree": 0, "too_close_to_tell": 3}}, "HSE06-D3(BJ) against r²SCAN+rVV10": {"on_each_member's_sign": {"agree": 3, "disagree": 0}, "on_each_pair's_order": {"agree": 0, "disagree": 0, "too_close_to_tell": 3}, "mean_difference": 0.0333, "mean_absolute_difference_as_percent_of_the_mean_size": 8.1, "mean_absolute_difference_in_changes_between_members_as_percent_of_their_mean_size": 100.0}, "rev-vdW-DF2 against r²SCAN+rVV10": {"on_each_member's_sign": {"agree": 3, "disagree": 0}, "on_each_pair's_order": {"agree": 2, "disagree": 0, "too_close_to_tell": 1}, "mean_difference": 0.03, "mean_absolute_difference_as_percent_of_the_mean_size": 7.3, "mean_absolute_difference_in_changes_between_members_as_percent_of_their_mean_size": 0.0}, "RPBE against r²SCAN+rVV10": {"on_each_member's_sign": {"agree": 0, "disagree": 1, "too_close_to_tell": 2}, "on_each_pair's_order": {"agree": 1, "disagree": 0, "too_close_to_tell": 2}, "mean_difference": 0.423, "mean_absolute_difference_as_percent_of_the_mean_size": 103.3, "mean_absolute_difference_in_changes_between_members_as_percent_of_their_mean_size": 140.0}}}, {"quantity": "the reaction energy, in eV", "methods_and_checks": ["Plane-wave PAW DFT on slabs in VASP 6.6.1, with no zero-point terms. A learned potential proposed the structures, r²SCAN+rVV10 converged them, and any other method is a single point on those. Where 17 saddles from the same search were set against experiments, mostly for small molecules on silicon and metals, r²SCAN+rVV10's energy from the gas was off by 0.38 eV on average (70% of their mean size), and too low in 16. Against seven measured activation energies of eliminations from silanes, halodisilanes and germanes in the gas, r²SCAN+rVV10 with zero-point terms was off by 0.18 eV on average (8%), and missed our mark on the changes between like reactions (0.28 eV off, or about 100% of their mean size). On those molecules ωB97M-V (7%) and CCSD(T) (5%) met our marks. The highest step of one atom's removal didn't predict the measured activation energies of eight whole etches of Si and SiO₂, and missed our mark. Three of those, all by halogens or their atoms, had a stage for which no path to a stable product was found, and the other five were off by 0.8 eV on average (about 80%). These checks, and any counts of repeated searches, are from calculations in our DFT code, another code. The quickest 26 of 28 steps that were searched afresh in both codes had the same sort of outcome, though in one a search found only a part of the path. Their r²SCAN+rVV10 barriers and other energies differed by a mean 0.018 eV (under 2%), and by at most 0.05 eV but for two reaction energies (0.13 and 0.28 eV), whose searches probably found different products. The other 2 weren't compared. RPBE has no dispersion term, so can put a state that dispersion binds, as it does a large adsorbed molecule, far too high. The methods' agreement is therefore also counted without it."], "members": [{"member": "0, (*N)₃SiF, bond to *N (a back bond)", "note": "Its own record lists a doubt.", "r²SCAN+rVV10": -1.21, "HSE06-D3(BJ)": -1.11, "rev-vdW-DF2": -1.01, "RPBE": -0.21}, {"member": "1, (*N)₂SiF₂, bond to *N (a back bond)", "note": "Its own record lists a doubt. It's to the lowest product found, which is at another bond or site than the path. The path's own is -1.08 eV in r²SCAN+rVV10.", "r²SCAN+rVV10": -1.33, "HSE06-D3(BJ)": -1.25, "rev-vdW-DF2": -1.19, "RPBE": -0.78}, {"member": "2, (*N)SiF₃, bond to *N (a back bond)", "note": "Its own record lists a doubt.", "r²SCAN+rVV10": -0.63, "HSE06-D3(BJ)": -0.56, "rev-vdW-DF2": -0.67, "RPBE": -0.83}], "agreement": {"margin": 0.03, "all methods but RPBE": {"on_each_member's_sign": {"agree": 3, "disagree": 0}, "on_each_pair's_order": {"agree": 3, "disagree": 0}}, "all methods": {"on_each_member's_sign": {"agree": 3, "disagree": 0}, "on_each_pair's_order": {"agree": 1, "disagree": 2}}, "HSE06-D3(BJ) against r²SCAN+rVV10": {"on_each_member's_sign": {"agree": 3, "disagree": 0}, "on_each_pair's_order": {"agree": 3, "disagree": 0}, "mean_difference": 0.0833, "mean_absolute_difference_as_percent_of_the_mean_size": 7.9, "mean_absolute_difference_in_changes_between_members_as_percent_of_their_mean_size": 4.3}, "rev-vdW-DF2 against r²SCAN+rVV10": {"on_each_member's_sign": {"agree": 3, "disagree": 0}, "on_each_pair's_order": {"agree": 3, "disagree": 0}, "mean_difference": 0.1, "mean_absolute_difference_as_percent_of_the_mean_size": 12.0, "mean_absolute_difference_in_changes_between_members_as_percent_of_their_mean_size": 34.3}, "RPBE against r²SCAN+rVV10": {"on_each_member's_sign": {"agree": 3, "disagree": 0}, "on_each_pair's_order": {"agree": 1, "disagree": 2}, "mean_difference": 0.45, "mean_absolute_difference_as_percent_of_the_mean_size": 55.2, "mean_absolute_difference_in_changes_between_members_as_percent_of_their_mean_size": 171.4}}}]}